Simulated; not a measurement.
{"formula": "Sc6AsS4", "space_group": "Cmcm", "property": "surface energy and work function", "of": {"face": "(0 0 1)", "termination": "half a plane of ScAs, with Sc at 1.57 Å beneath it as cut"}, "method": {"name": "r²SCAN on a slab", "program": "dft", "known_error": "In our r²SCAN tests, work functions were 0.2 eV too low on average and up to 0.7 (37 faces of 16 crystals), and five elements' mean surface energies within 21% of measurement; compounds' are untested."}, "notes": ["The surface stress is rough: in our test on one face of a metal, it went from 0.8 to 1.9 N/m with the mesh and the thickness.", "The cut leaves half of one plane on each side, and a face that ends in a whole plane can have very different values.", "The cut breaks 22.6 Sc–Sc (3.14 to 3.56 Å), 13.5 Sc–As (2.82 to 3.16 Å) and 4.5 Sc–S (2.48 Å) bonds per nm², for the two new faces together.", "The slab is bare and stoichiometric. A learned potential (PET-OMat) chose its cut and starting positions, from which r²SCAN relaxed it. A reconstruction may have been missed, and no other thickness was tried."], "values": {"surface_energy_J_per_m2": 1.11, "work_function_eV": 3.33, "tensile_surface_stress_averaged_over_directions_N_per_m": 0.3, "outer_atoms_move_out_from_slab_middle_A": {"Sc": -0.03, "As": -0.4}}, "structure": {"cell": {"a": 3.679, "b": 12.037, "c": 18.433}, "sites": [["Sc", "4a", 0, 0, 0], ["Sc", "4c", 0, 0.1661, 0.25], ["Sc", "8f", 0, 0.2726, 0.5921], ["Sc", "8f", 0, 0.4494, 0.1648], ["As", "4c", 0, 0.8287, 0.25], ["S", "8f", 0, 0.0862, 0.1258], ["S", "8f", 0, 0.3595, 0.0398]], "relaxed_in": "r²SCAN", "starting_structure": "a calculated one from the Alexandria database", "slab": {"atoms": 44, "thickness_A": 18.4, "surface_cell": {"a": 3.68, "b": 12.04, "gamma": 90.0}}}, "ground_state": {"method": "r²SCAN", "program": "dft", "energy_above_hull_meV_per_atom": 13, "magnetic_order": "none"}, "notes_on_the_results": {"notes": ["Another cut of this face gives 1.13 J/m², as the mean of its two sides.", "Another cut of this face gives 1.09 J/m²."]}, "run_times": {"this_property": ["The learned potential PET-OMat, first guess at the structure, which DFT may not use (22 atoms): 10 s on 4 vCPUs (AMD EPYC).", "The learned potential PET-OMat, screening and relaxations of candidate slabs, 4 runs: from 8 s (at most 112 atoms) to 4.1 min (at most 112 atoms, 13 faces) on 16 vCPUs (AMD EPYC), summing to 5.9 min.", "r²SCAN relaxation in a fixed cell, 5 runs (cell with vacuum): from 43 s (22 atoms, 60 k-points, 6 steps) to 6.1 min (132 atoms, 6 k-points, 7 steps) on 16 vCPUs, summing to 12 min.", "r²SCAN single point, 9 runs: from 37 s (22 atoms, 540 k-points) to 3.2 min (44 atoms, 75 k-points, cell with vacuum) on 16 vCPUs, summing to 18 min.", "r²SCAN single point (22 atoms, 504 k-points): 4.0 min on 4 vCPUs (Intel Xeon Platinum 8488C).", "Together these used 9.8 vCPU-hours.", "These runs were for 5 cuts of its faces together."]}}